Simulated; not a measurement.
{"material": "amorphous Si₀.₉Sr₀.₁O₁.₉ on GaN", "family": "amorphous insulators on GaN and silicon carbide", "design": {"channel": "GaN", "host": "Si", "guest": "Sr", "share": 0.1, "nitrogen": 0}, "what": "one periodic stack of amorphous Si₀.₉Sr₀.₁O₁.₉ and GaN(0001), with two interfaces", "formula": "Ga120Sr4H18N120O87Si37", "method": "Quenched from the melt with the learned potential PET-MAD, and partly relaxed in r²SCAN with the channel's inner planes held. The barriers use this stack's line-up, HSE06 edges for the channel, and dielectric-dependent PBE0 edges for the vibrating glass. The channel is two mirrored halves, whose backs are capped with hydrogen and face each other across a gap.", "check_against_measurements": {"summary": "Barriers for holes were compared with 18 photoemission values from three groups, mostly of simple oxides on GaN. A change of insulator within one group's values was 0.63 eV off, against 1.03 eV for predicting no change, but among the metal oxides alone it was hardly better than predicting no change. Barriers for electrons failed the same check (1.6 eV off, no better than no change), and oxynitrides, the interface's own dipole and the other properties are unchecked.", "properties": {"barrier for holes": {"bar": "missed, with an error in a change of 0.63 eV, where 0.5 was allowed and predicting no change gives 1.03", "least_change_taken_as_resolved": "0.65 eV"}}, "failed": {"barrier for electrons": "an error in a change of 1.63 eV, against a bar of 0.50 and 1.60 for predicting no change"}}, "known_limit": "Against 12 measured cases on GaN and SiC, ten of this method's conduction edges were within about 0.8 eV, as often high as low. MgO's was about 3 eV too low, and that of an oxide of Al and Ti 1.5 eV too high. So a change in the barrier for electrons between insulators was no better than predicting none.", "caveats": ["By our own rule, a cell is partly crystallised if its cations' strongest Bragg peak is over half a perfect crystal's. Glassy ones have 0.15 to 0.4 of it, and some lie between.", "The hybrid's gaps of these glasses can miss those of real films by about 2 eV either way. Silica's is 9.9 eV against a measured 8.9 (Afanas'ev and Stesmans, 2000), and MgO's barriers on GaN are 2.3 eV for holes and 0.1 for electrons, against a measured 1.2 and 2.8 (Supardan and colleagues, 2019)."], "against_photoemission": "This very pair wasn't compared. In the check's SiO₂ on GaN, the barrier for holes is within 0.1 eV of the median of 2 series of measurements (whose values span 1.2 eV). This design may miss by another amount.", "quench_ps": 13.8, "partly_crystallised": false, "strongest_bragg_peak_of_the_cations": 0.205, "barriers_ev": {"electrons": 3.617, "holes": 1.749}, "r2scan_gap_at_one_k_point_ev": 1.957, "largest_force_left_ev_angstrom": 0.158, "structure_from_learned_potential": {"lattice_angstrom": [[9.567, 5.524, 0.0], [-9.567, 5.524, 0.0], [0.0, 0.0, 48.228]], "sites_fractional": [["Ga", 0.9987, 0.4994, 0.5748], ["Ga", 0.1681, 0.838, 0.5815], ["Ga", 0.0022, 0.002, 0.5806], ["Ga", 0.1678, 0.336, 0.5818], ["Ga", 0.334, 0.6679, 0.5812], ["Ga", 0.3342, 0.1705, 0.5837], ["Ga", 0.5057, 0.5059, 0.5828], ["Ga", 0.6717, 0.8374, 0.5835], ["Ga", 0.5023, 0.0043, 0.584], ["Ga", 0.6596, 0.3199, 0.5807], ["Ga", 0.8341, 0.6715, 0.5802], ["Ga", 0.8345, 0.1624, 0.5818], ["N", 0.1665, 0.668, 0.568], ["N", 0.3355, 0.0049, 0.5691], ["N", 0.1685, 0.1709, 0.5687], ["N", 0.3373, 0.5032, 0.5691], ["N", 0.5017, 0.8328, 0.5694], ["N", 0.5002, 0.3365, 0.569], ["N", 0.6681, 0.6709, 0.5679], ["N", 0.8355, 0.9992, 0.5671], ["N", 0.6699, 0.1596, 0.567], ["N", 0.8286, 0.4963, 0.5695], ["N", 0.0031, 0.8344, 0.5679], ["N", 0.999, 0.3329, 0.5679], ["Ga", 0.1686, 0.6687, 0.527], ["Ga", 0.3349, 0.0018, 0.5286], ["Ga", 0.1673, 0.167, 0.5283], ["Ga", 0.3346, 0.5007, 0.5283], ["Ga", 0.5016, 0.8341, 0.5288], ["Ga", 0.499, 0.3336, 0.5284], ["Ga", 0.6659, 0.6679, 0.528], ["Ga", 0.8329, 0.9992, 0.5277], ["Ga", 0.6669, 0.1645, 0.5275], ["Ga", 0.8307, 0.4992, 0.5274], ["Ga", 0.0008, 0.8341, 0.5276], ["Ga", 0.9994, 0.3308, 0.5272], ["N", 0.0, 0.5, 0.5147], ["N", 0.1667, 0.8333, 0.5147], ["N", 0.0, 0.0, 0.5147], ["N", 0.1667, 0.3333, 0.5147], ["N", 0.3333, 0.6667, 0.5147], ["N", 0.3333, 0.1667, 0.5147], ["N", 0.5, 0.5, 0.5147], ["N", 0.6667, 0.8333, 0.5147], ["N", 0.5, 0.0, 0.5147], ["N", 0.6667, 0.3333, 0.5147], ["N", 0.8333, 0.6667, 0.5147], ["N", 0.8333, 0.1667, 0.5147], ["Ga", 0.0, 0.5, 0.4741], ["Ga", 0.1667, 0.8333, 0.4741], ["Ga", 0.0, 0.0, 0.4741], ["Ga", 0.1667, 0.3333, 0.4741], ["Ga", 0.3333, 0.6667, 0.4741], ["Ga", 0.3333, 0.1667, 0.4741], ["Ga", 0.5, 0.5, 0.4741], ["Ga", 0.6667, 0.8333, 0.4741], ["Ga", 0.5, 0.0, 0.4741], ["Ga", 0.6667, 0.3333, 0.4741], ["Ga", 0.8333, 0.6667, 0.4741], ["Ga", 0.8333, 0.1667, 0.4741], ["N", 0.1667, 0.6667, 0.4608], ["N", 0.3333, 1.0, 0.4608], ["N", 0.1667, 0.1667, 0.4608], ["N", 0.3333, 0.5, 0.4608], ["N", 0.5, 0.8333, 0.4608], ["N", 0.5, 0.3333, 0.4608], ["N", 0.6667, 0.6667, 0.4608], ["N", 0.8333, 1.0, 0.4608], ["N", 0.6667, 0.1667, 0.4608], ["N", 0.8333, 0.5, 0.4608], ["N", 0.0, 0.8333, 0.4608], ["N", 1.0, 0.3333, 0.4608], ["Ga", 0.1667, 0.6667, 0.4202], ["Ga", 0.3333, 1.0, 0.4202], ["Ga", 0.1667, 0.1667, 0.4202], ["Ga", 0.3333, 0.5, 0.4202], ["Ga", 0.5, 0.8333, 0.4202], ["Ga", 0.5, 0.3333, 0.4202], ["Ga", 0.6667, 0.6667, 0.4202], ["Ga", 0.8333, 1.0, 0.4202], ["Ga", 0.6667, 0.1667, 0.4202], ["Ga", 0.8333, 0.5, 0.4202], ["Ga", 0.0, 0.8333, 0.4202], ["Ga", 1.0, 0.3333, 0.4202], ["N", 0.0, 0.5, 0.4069], ["N", 0.1667, 0.8333, 0.4069], ["N", 0.0, 0.0, 0.4069], ["N", 0.1667, 0.3333, 0.4069], ["N", 0.3333, 0.6667, 0.4069], ["N", 0.3333, 0.1667, 0.4069], ["N", 0.5, 0.5, 0.4069], ["N", 0.6667, 0.8333, 0.4069], ["N", 0.5, 0.0, 0.4069], ["N", 0.6667, 0.3333, 0.4069], ["N", 0.8333, 0.6667, 0.4069], ["N", 0.8333, 0.1667, 0.4069], ["Ga", 0.0, 0.5, 0.3664], ["Ga", 0.1667, 0.8333, 0.3664], ["Ga", 0.0, 0.0, 0.3664], ["Ga", 0.1667, 0.3333, 0.3664], ["Ga", 0.3333, 0.6667, 0.3664], ["Ga", 0.3333, 0.1667, 0.3664], ["Ga", 0.5, 0.5, 0.3664], ["Ga", 0.6667, 0.8333, 0.3664], ["Ga", 0.5, 0.0, 0.3664], ["Ga", 0.6667, 0.3333, 0.3664], ["Ga", 0.8333, 0.6667, 0.3664], ["Ga", 0.8333, 0.1667, 0.3664], ["N", 0.1667, 0.6667, 0.3531], ["N", 0.3333, 1.0, 0.3531], ["N", 0.1667, 0.1667, 0.3531], ["N", 0.3333, 0.5, 0.3531], ["N", 0.5, 0.8333, 0.3531], ["N", 0.5, 0.3333, 0.3531], ["N", 0.6667, 0.6667, 0.3531], ["N", 0.8333, 1.0, 0.3531], ["N", 0.6667, 0.1667, 0.3531], ["N", 0.8333, 0.5, 0.3531], ["N", 0.0, 0.8333, 0.3531], ["N", 1.0, 0.3333, 0.3531], ["H", 0.3333, 1.0, 0.3319], ["H", 0.1667, 0.1667, 0.3319], ["H", 0.3333, 0.5, 0.3319], ["H", 0.5, 0.8333, 0.3319], ["H", 0.6667, 0.6667, 0.3319], ["H", 0.6667, 0.1667, 0.3319], ["H", 0.8333, 0.5, 0.3319], ["H", 0.0, 0.8333, 0.3319], ["H", 1.0, 0.3333, 0.3319], ["Ga", 0.9982, 0.4993, 0.9978], ["Ga", 0.1625, 0.8374, 0.0005], ["Ga", 0.9992, 0.0068, 0.0013], ["Ga", 0.1642, 0.3349, 0.9995], ["Ga", 0.3306, 0.6696, 0.0061], ["Ga", 0.33, 0.1703, 0.0031], ["Ga", 0.5051, 0.5062, 0.9982], ["Ga", 0.6677, 0.8371, 0.9995], ["Ga", 0.4932, 0.0037, 0.0012], ["Ga", 0.6579, 0.3326, 0.0019], ["Ga", 0.8347, 0.6735, 0.001], ["Ga", 0.8193, 0.1673, 0.9943], ["N", 0.1631, 0.6678, 0.0134], ["N", 0.325, 0.0012, 0.0151], ["N", 0.1658, 0.1719, 0.0152], ["N", 0.3348, 0.504, 0.0122], ["N", 0.499, 0.8371, 0.0127], ["N", 0.4933, 0.3397, 0.0148], ["N", 0.668, 0.6713, 0.0141], ["N", 0.8298, 0.0075, 0.0117], ["N", 0.6627, 0.1671, 0.014], ["N", 0.8315, 0.5025, 0.0117], ["N", 0.9967, 0.8381, 0.0143], ["N", 0.993, 0.3293, 0.0113], ["Ga", 0.1645, 0.6664, 0.0543], ["Ga", 0.3321, 0.0, 0.0547], ["Ga", 0.1666, 0.1672, 0.0546], ["Ga", 0.3339, 0.4985, 0.0538], ["Ga", 0.5018, 0.8353, 0.0542], ["Ga", 0.4992, 0.3345, 0.0545], ["Ga", 0.6669, 0.6671, 0.0539], ["Ga", 0.833, 0.0023, 0.0527], ["Ga", 0.6678, 0.1667, 0.0537], ["Ga", 0.8336, 0.5005, 0.0532], ["Ga", 0.9995, 0.8343, 0.0542], ["Ga", 0.9978, 0.3313, 0.0523], ["N", 0.0, 0.5, 0.0671], ["N", 0.1667, 0.8333, 0.0671], ["N", 0.0, 0.0, 0.0671], ["N", 0.1667, 0.3333, 0.0671], ["N", 0.3333, 0.6667, 0.0671], ["N", 0.3333, 0.1667, 0.0671], ["N", 0.5, 0.5, 0.0671], ["N", 0.6667, 0.8333, 0.0671], ["N", 0.5, 0.0, 0.0671], ["N", 0.6667, 0.3333, 0.0671], ["N", 0.8333, 0.6667, 0.0671], ["N", 0.8333, 0.1667, 0.0671], ["Ga", 0.0, 0.5, 0.1077], ["Ga", 0.1667, 0.8333, 0.1077], ["Ga", 0.0, 0.0, 0.1077], ["Ga", 0.1667, 0.3333, 0.1077], ["Ga", 0.3333, 0.6667, 0.1077], ["Ga", 0.3333, 0.1667, 0.1077], ["Ga", 0.5, 0.5, 0.1077], ["Ga", 0.6667, 0.8333, 0.1077], ["Ga", 0.5, 0.0, 0.1077], ["Ga", 0.6667, 0.3333, 0.1077], ["Ga", 0.8333, 0.6667, 0.1077], ["Ga", 0.8333, 0.1667, 0.1077], ["N", 0.1667, 0.6667, 0.121], ["N", 0.3333, 1.0, 0.121], ["N", 0.1667, 0.1667, 0.121], ["N", 0.3333, 0.5, 0.121], ["N", 0.5, 0.8333, 0.121], ["N", 0.5, 0.3333, 0.121], ["N", 0.6667, 0.6667, 0.121], ["N", 0.8333, 1.0, 0.121], ["N", 0.6667, 0.1667, 0.121], ["N", 0.8333, 0.5, 0.121], ["N", 0.0, 0.8333, 0.121], ["N", 1.0, 0.3333, 0.121], ["Ga", 0.1667, 0.6667, 0.1616], ["Ga", 0.3333, 1.0, 0.1616], ["Ga", 0.1667, 0.1667, 0.1616], ["Ga", 0.3333, 0.5, 0.1616], ["Ga", 0.5, 0.8333, 0.1616], ["Ga", 0.5, 0.3333, 0.1616], ["Ga", 0.6667, 0.6667, 0.1616], ["Ga", 0.8333, 1.0, 0.1616], ["Ga", 0.6667, 0.1667, 0.1616], ["Ga", 0.8333, 0.5, 0.1616], ["Ga", 0.0, 0.8333, 0.1616], ["Ga", 1.0, 0.3333, 0.1616], ["N", 0.0, 0.5, 0.1748], ["N", 0.1667, 0.8333, 0.1748], ["N", 0.0, 0.0, 0.1748], ["N", 0.1667, 0.3333, 0.1748], ["N", 0.3333, 0.6667, 0.1748], ["N", 0.3333, 0.1667, 0.1748], ["N", 0.5, 0.5, 0.1748], ["N", 0.6667, 0.8333, 0.1748], ["N", 0.5, 0.0, 0.1748], ["N", 0.6667, 0.3333, 0.1748], ["N", 0.8333, 0.6667, 0.1748], ["N", 0.8333, 0.1667, 0.1748], ["Ga", 0.0, 0.5, 0.2154], ["Ga", 0.1667, 0.8333, 0.2154], ["Ga", 0.0, 0.0, 0.2154], ["Ga", 0.1667, 0.3333, 0.2154], ["Ga", 0.3333, 0.6667, 0.2154], ["Ga", 0.3333, 0.1667, 0.2154], ["Ga", 0.5, 0.5, 0.2154], ["Ga", 0.6667, 0.8333, 0.2154], ["Ga", 0.5, 0.0, 0.2154], ["Ga", 0.6667, 0.3333, 0.2154], ["Ga", 0.8333, 0.6667, 0.2154], ["Ga", 0.8333, 0.1667, 0.2154], ["N", 0.1667, 0.6667, 0.2287], ["N", 0.3333, 1.0, 0.2287], ["N", 0.1667, 0.1667, 0.2287], ["N", 0.3333, 0.5, 0.2287], ["N", 0.5, 0.8333, 0.2287], ["N", 0.5, 0.3333, 0.2287], ["N", 0.6667, 0.6667, 0.2287], ["N", 0.8333, 1.0, 0.2287], ["N", 0.6667, 0.1667, 0.2287], ["N", 0.8333, 0.5, 0.2287], ["N", 0.0, 0.8333, 0.2287], ["N", 1.0, 0.3333, 0.2287], ["H", 0.3333, 1.0, 0.2498], ["H", 0.1667, 0.1667, 0.2498], ["H", 0.3333, 0.5, 0.2498], ["H", 0.5, 0.8333, 0.2498], ["H", 0.6667, 0.6667, 0.2498], ["H", 0.6667, 0.1667, 0.2498], ["H", 0.8333, 0.5, 0.2498], ["H", 0.0, 0.8333, 0.2498], ["H", 1.0, 0.3333, 0.2498], ["O", 0.6582, 0.7418, 0.794], ["Si", 0.8556, 0.0087, 0.6305], ["O", 0.9283, 0.4705, 0.8172], ["O", 0.4268, 0.7265, 0.7779], ["O", 0.1446, 0.2301, 0.8019], ["O", 0.54, 0.2532, 0.8676], ["O", 0.6404, 0.9682, 0.8532], ["Si", 0.5309, 0.3918, 0.8568], ["Si", 0.9774, 0.4808, 0.9291], ["O", 0.0588, 0.0033, 0.8728], ["Si", 0.2859, 0.8682, 0.8373], ["O", 0.6746, 0.8192, 0.9622], ["Si", 0.7514, 0.1113, 0.8692], ["O", 0.2895, 0.2816, 0.6688], ["Sr", 0.9853, 0.8271, 0.6549], ["O", 0.0442, 0.1404, 0.7132], ["Sr", 0.1526, 0.3719, 0.8752], ["O", 0.3582, 0.8868, 0.8071], ["Si", 0.9733, 0.1238, 0.8021], ["Si", 0.7766, 0.5882, 0.7513], ["Si", 0.6563, 0.6965, 0.8846], ["O", 0.6569, 0.7831, 0.6976], ["O", 0.1698, 0.3812, 0.6177], ["Si", 0.9129, 0.9757, 0.8598], ["O", 0.8271, 0.6818, 0.6178], ["Si", 0.7783, 0.8439, 0.7715], ["O", 0.2857, 0.5223, 0.6633], ["O", 0.2464, 0.2878, 0.7536], ["O", 0.0416, 0.8847, 0.9204], ["O", 0.2943, 0.0688, 0.8955], ["O", 0.597, 0.4386, 0.8264], ["O", 0.3205, 0.1587, 0.9597], ["Si", 0.5853, 0.363, 0.7964], ["O", 0.0276, 0.3323, 0.7454], ["O", 0.6813, 0.2856, 0.8006], ["O", 0.232, 0.4103, 0.7101], ["Si", 0.4402, 0.9674, 0.7338], ["O", 0.1284, 0.7343, 0.8355], ["Si", 0.6862, 0.5783, 0.635], ["O", 0.8965, 0.1043, 0.8723], ["O", 0.4904, 0.2161, 0.6617], ["O", 0.883, 0.5332, 0.7496], ["O", 0.5017, 0.8792, 0.7171], ["O", 0.4799, 0.7052, 0.8307], ["O", 0.2755, 0.6579, 0.6214], ["O", 0.3076, 0.0225, 0.8442], ["O", 0.6479, 0.4774, 0.7718], ["O", 0.2097, 0.3237, 0.9634], ["Si", 0.5053, 0.8111, 0.8561], ["Si", 0.176, 0.1751, 0.9517], ["Si", 0.6549, 0.8984, 0.7174], ["O", 0.725, 0.6493, 0.666], ["O", 0.5891, 0.2901, 0.9676], ["O", 0.8451, 0.7113, 0.96], ["Si", 0.4708, 0.1503, 0.953], ["O", 0.7098, 0.8717, 0.621], ["Si", 0.7117, 0.1976, 0.9288], ["O", 0.4852, 0.5097, 0.6912], ["O", 0.5948, 0.535, 0.8743], ["O", 0.8604, 0.1486, 0.619], ["O", 0.1005, 0.791, 0.6957], ["O", 0.9709, 0.6255, 0.9236], ["O", 0.9388, 0.0151, 0.8278], ["O", 0.0759, 0.4587, 0.9087], ["O", 0.7003, 0.4418, 0.6387], ["Si", 0.3053, 0.8198, 0.6323], ["O", 0.414, 0.269, 0.7914], ["O", 0.0312, 0.479, 0.6468], ["Si", 0.8208, 0.3033, 0.8177], ["O", 0.908, 0.4366, 0.6973], ["O", 0.79, 0.8169, 0.8671], ["O", 0.3727, 0.8331, 0.8603], ["O", 0.5577, 0.0958, 0.7494], ["Si", 0.0966, 0.5822, 0.821], ["O", 0.2289, 0.0215, 0.6663], ["Si", 0.3691, 0.1469, 0.8668], ["O", 0.5936, 0.2134, 0.6125], ["Si", 0.4893, 0.6586, 0.7992], ["O", 0.8894, 0.0038, 0.6645], ["O", 0.3066, 0.8425, 0.7525], ["O", 0.1168, 0.7982, 0.9646], ["Sr", 0.7889, 0.2803, 0.7402], ["O", 0.8888, 0.2127, 0.8037], ["O", 0.359, 0.0023, 0.7098], ["Si", 0.6428, 0.6316, 0.6953], ["O", 0.5637, 0.5435, 0.9618], ["O", 0.5324, 0.7348, 0.8824], ["O", 0.3537, 0.2903, 0.8593], ["O", 0.9031, 0.0048, 0.778], ["O", 0.4488, 0.9287, 0.6186], ["O", 0.7558, 0.1484, 0.9576], ["Si", 0.1304, 0.2883, 0.7319], ["O", 0.7084, 0.5925, 0.7211], ["Si", 0.2985, 0.3205, 0.7855], ["Si", 0.9135, 0.3652, 0.6695], ["O", 0.3118, 0.8333, 0.6654], ["O", 0.6931, 0.8704, 0.7478], ["O", 0.1684, 0.8215, 0.6198], ["O", 0.02, 0.4857, 0.9616], ["O", 0.541, 0.5414, 0.6204], ["O", 0.437, 0.0022, 0.966], ["O", 0.7753, 0.0557, 0.7073], ["O", 0.755, 0.2626, 0.6579], ["Si", 0.1325, 0.0219, 0.9024], ["O", 0.1614, 0.6389, 0.789], ["O", 0.7002, 0.6992, 0.9164], ["O", 0.7837, 0.2439, 0.8495], ["O", 0.987, 0.9946, 0.6184], ["O", 0.3906, 0.4882, 0.7947], ["O", 0.1653, 0.5097, 0.8377], ["Si", 0.3315, 0.1774, 0.6533], ["O", 0.7157, 0.1156, 0.9009], ["O", 0.5465, 0.1602, 0.9241], ["O", 0.8132, 0.3618, 0.9246], ["O", 0.0418, 0.043, 0.9649], ["O", 0.3111, 0.1777, 0.6206], ["O", 0.9749, 0.2608, 0.6754], ["Si", 0.1836, 0.4999, 0.6378], ["Si", 0.3125, 0.7755, 0.7819], ["Si", 0.9236, 0.1138, 0.6904], ["O", 0.8461, 0.7499, 0.7625], ["Si", 0.3231, 0.4271, 0.6829], ["O", 0.1516, 0.1621, 0.9182], ["Si", 0.6314, 0.2765, 0.6434], ["Si", 0.999, 0.7565, 0.9418], ["Sr", 0.0939, 0.6008, 0.7259], ["Si", 0.6845, 0.6901, 0.9496], ["Si", 0.2503, 0.9106, 0.6861]]}, "structure_after_r2scan": {"lattice_angstrom": [[9.567, 5.524, 0.0], [-9.567, 5.524, 0.0], [0.0, 0.0, 48.228]], "sites_fractional": [["Ga", 0.9994, 0.499, 0.5757], ["Ga", 0.1677, 0.8355, 0.5816], ["Ga", 0.0026, 0.0001, 0.5805], ["Ga", 0.1691, 0.3341, 0.5816], ["Ga", 0.3351, 0.6677, 0.5813], ["Ga", 0.3334, 0.1677, 0.5837], ["Ga", 0.5054, 0.5038, 0.5829], ["Ga", 0.6714, 0.8365, 0.5832], ["Ga", 0.5023, 0.0057, 0.5855], ["Ga", 0.6587, 0.3177, 0.5819], ["Ga", 0.8345, 0.67, 0.5805], ["Ga", 0.8363, 0.1617, 0.5816], ["N", 0.1675, 0.667, 0.5679], ["N", 0.3349, 0.0026, 0.5693], ["N", 0.1687, 0.169, 0.5685], ["N", 0.338, 0.5027, 0.5691], ["N", 0.5024, 0.833, 0.5694], ["N", 0.5005, 0.3341, 0.5694], ["N", 0.6683, 0.6694, 0.568], ["N", 0.8363, 0.9983, 0.5669], ["N", 0.6723, 0.1606, 0.5672], ["N", 0.8287, 0.4947, 0.5697], ["N", 0.003, 0.8326, 0.5679], ["N", 0.001, 0.3331, 0.5681], ["Ga", 0.1685, 0.6685, 0.5272], ["Ga", 0.335, 0.0014, 0.5289], ["Ga", 0.1673, 0.1668, 0.5282], ["Ga", 0.3348, 0.5009, 0.5284], ["Ga", 0.5017, 0.8345, 0.529], ["Ga", 0.4992, 0.3333, 0.5287], ["Ga", 0.666, 0.6679, 0.5281], ["Ga", 0.8329, 0.9992, 0.5276], ["Ga", 0.667, 0.1645, 0.5278], ["Ga", 0.8307, 0.4988, 0.5277], ["Ga", 0.0008, 0.8339, 0.5277], ["Ga", 0.9996, 0.3311, 0.5274], ["N", 0.0, 0.5, 0.5147], ["N", 0.1667, 0.8333, 0.5147], ["N", 0.0, 0.0, 0.5147], ["N", 0.1667, 0.3333, 0.5147], ["N", 0.3333, 0.6667, 0.5147], ["N", 0.3333, 0.1667, 0.5147], ["N", 0.5, 0.5, 0.5147], ["N", 0.6667, 0.8333, 0.5147], ["N", 0.5, 0.0, 0.5147], ["N", 0.6667, 0.3333, 0.5147], ["N", 0.8333, 0.6667, 0.5147], ["N", 0.8333, 0.1667, 0.5147], ["Ga", 0.0, 0.5, 0.4741], ["Ga", 0.1667, 0.8333, 0.4741], ["Ga", 0.0, 0.0, 0.4741], ["Ga", 0.1667, 0.3333, 0.4741], ["Ga", 0.3333, 0.6667, 0.4741], ["Ga", 0.3333, 0.1667, 0.4741], ["Ga", 0.5, 0.5, 0.4741], ["Ga", 0.6667, 0.8333, 0.4741], ["Ga", 0.5, 0.0, 0.4741], ["Ga", 0.6667, 0.3333, 0.4741], ["Ga", 0.8333, 0.6667, 0.4741], ["Ga", 0.8333, 0.1667, 0.4741], ["N", 0.1667, 0.6667, 0.4608], ["N", 0.3333, 1.0, 0.4608], ["N", 0.1667, 0.1667, 0.4608], ["N", 0.3333, 0.5, 0.4608], ["N", 0.5, 0.8333, 0.4608], ["N", 0.5, 0.3333, 0.4608], ["N", 0.6667, 0.6667, 0.4608], ["N", 0.8333, 1.0, 0.4608], ["N", 0.6667, 0.1667, 0.4608], ["N", 0.8333, 0.5, 0.4608], ["N", 0.0, 0.8333, 0.4608], ["N", 1.0, 0.3333, 0.4608], ["Ga", 0.1667, 0.6667, 0.4202], ["Ga", 0.3333, 1.0, 0.4202], ["Ga", 0.1667, 0.1667, 0.4202], ["Ga", 0.3333, 0.5, 0.4202], ["Ga", 0.5, 0.8333, 0.4202], ["Ga", 0.5, 0.3333, 0.4202], ["Ga", 0.6667, 0.6667, 0.4202], ["Ga", 0.8333, 1.0, 0.4202], ["Ga", 0.6667, 0.1667, 0.4202], ["Ga", 0.8333, 0.5, 0.4202], ["Ga", 0.0, 0.8333, 0.4202], ["Ga", 1.0, 0.3333, 0.4202], ["N", 0.0, 0.5, 0.4069], ["N", 0.1667, 0.8333, 0.4069], ["N", 0.0, 0.0, 0.4069], ["N", 0.1667, 0.3333, 0.4069], ["N", 0.3333, 0.6667, 0.4069], ["N", 0.3333, 0.1667, 0.4069], ["N", 0.5, 0.5, 0.4069], ["N", 0.6667, 0.8333, 0.4069], ["N", 0.5, 0.0, 0.4069], ["N", 0.6667, 0.3333, 0.4069], ["N", 0.8333, 0.6667, 0.4069], ["N", 0.8333, 0.1667, 0.4069], ["Ga", 0.0, 0.5, 0.3664], ["Ga", 0.1667, 0.8333, 0.3664], ["Ga", 0.0, 0.0, 0.3664], ["Ga", 0.1667, 0.3333, 0.3664], ["Ga", 0.3333, 0.6667, 0.3664], ["Ga", 0.3333, 0.1667, 0.3664], ["Ga", 0.5, 0.5, 0.3664], ["Ga", 0.6667, 0.8333, 0.3664], ["Ga", 0.5, 0.0, 0.3664], ["Ga", 0.6667, 0.3333, 0.3664], ["Ga", 0.8333, 0.6667, 0.3664], ["Ga", 0.8333, 0.1667, 0.3664], ["N", 0.1667, 0.6667, 0.3531], ["N", 0.3333, 1.0, 0.3531], ["N", 0.1667, 0.1667, 0.3531], ["N", 0.3333, 0.5, 0.3531], ["N", 0.5, 0.8333, 0.3531], ["N", 0.5, 0.3333, 0.3531], ["N", 0.6667, 0.6667, 0.3531], ["N", 0.8333, 1.0, 0.3531], ["N", 0.6667, 0.1667, 0.3531], ["N", 0.8333, 0.5, 0.3531], ["N", 0.0, 0.8333, 0.3531], ["N", 1.0, 0.3333, 0.3531], ["H", 0.3333, 1.0, 0.3319], ["H", 0.1667, 0.1667, 0.3319], ["H", 0.3333, 0.5, 0.3319], ["H", 0.5, 0.8333, 0.3319], ["H", 0.6667, 0.6667, 0.3319], ["H", 0.6667, 0.1667, 0.3319], ["H", 0.8333, 0.5, 0.3319], ["H", 0.0, 0.8333, 0.3319], ["H", 1.0, 0.3333, 0.3319], ["Ga", 0.9996, 0.4962, 0.9975], ["Ga", 0.1629, 0.8343, 0.0004], ["Ga", 0.0003, 0.0044, 0.0012], ["Ga", 0.1652, 0.332, 0.9989], ["Ga", 0.3317, 0.6679, 0.0056], ["Ga", 0.3313, 0.168, 0.0028], ["Ga", 0.5056, 0.5036, 0.9988], ["Ga", 0.6693, 0.8342, 0.9989], ["Ga", 0.4948, 0.0017, 0.0012], ["Ga", 0.6594, 0.3309, 0.0017], ["Ga", 0.8357, 0.6705, 0.001], ["Ga", 0.8204, 0.165, 0.9944], ["N", 0.1638, 0.6653, 0.0133], ["N", 0.3259, 0.999, 0.0149], ["N", 0.1674, 0.1699, 0.015], ["N", 0.3348, 0.5016, 0.012], ["N", 0.5011, 0.8352, 0.0124], ["N", 0.4944, 0.3369, 0.0148], ["N", 0.6693, 0.6693, 0.0142], ["N", 0.8308, 0.0049, 0.0115], ["N", 0.664, 0.1655, 0.014], ["N", 0.8332, 0.5002, 0.0117], ["N", 0.9976, 0.8359, 0.0142], ["N", 0.9948, 0.3269, 0.0113], ["Ga", 0.1646, 0.6662, 0.0542], ["Ga", 0.332, 0.9999, 0.0546], ["Ga", 0.1668, 0.1671, 0.0545], ["Ga", 0.3337, 0.4982, 0.0537], ["Ga", 0.502, 0.835, 0.054], ["Ga", 0.4992, 0.3341, 0.0544], ["Ga", 0.6672, 0.6671, 0.0539], ["Ga", 0.833, 0.0021, 0.0526], ["Ga", 0.6678, 0.1666, 0.0537], ["Ga", 0.8337, 0.5002, 0.0531], ["Ga", 0.9995, 0.8341, 0.0541], ["Ga", 0.9981, 0.3309, 0.0523], ["N", 0.0, 0.5, 0.0671], ["N", 0.1667, 0.8333, 0.0671], ["N", 0.0, 0.0, 0.0671], ["N", 0.1667, 0.3333, 0.0671], ["N", 0.3333, 0.6667, 0.0671], ["N", 0.3333, 0.1667, 0.0671], ["N", 0.5, 0.5, 0.0671], ["N", 0.6667, 0.8333, 0.0671], ["N", 0.5, 0.0, 0.0671], ["N", 0.6667, 0.3333, 0.0671], ["N", 0.8333, 0.6667, 0.0671], ["N", 0.8333, 0.1667, 0.0671], ["Ga", 0.0, 0.5, 0.1077], ["Ga", 0.1667, 0.8333, 0.1077], ["Ga", 0.0, 0.0, 0.1077], ["Ga", 0.1667, 0.3333, 0.1077], ["Ga", 0.3333, 0.6667, 0.1077], ["Ga", 0.3333, 0.1667, 0.1077], ["Ga", 0.5, 0.5, 0.1077], ["Ga", 0.6667, 0.8333, 0.1077], ["Ga", 0.5, 0.0, 0.1077], ["Ga", 0.6667, 0.3333, 0.1077], ["Ga", 0.8333, 0.6667, 0.1077], ["Ga", 0.8333, 0.1667, 0.1077], ["N", 0.1667, 0.6667, 0.121], ["N", 0.3333, 1.0, 0.121], ["N", 0.1667, 0.1667, 0.121], ["N", 0.3333, 0.5, 0.121], ["N", 0.5, 0.8333, 0.121], ["N", 0.5, 0.3333, 0.121], ["N", 0.6667, 0.6667, 0.121], ["N", 0.8333, 1.0, 0.121], ["N", 0.6667, 0.1667, 0.121], ["N", 0.8333, 0.5, 0.121], ["N", 0.0, 0.8333, 0.121], ["N", 1.0, 0.3333, 0.121], ["Ga", 0.1667, 0.6667, 0.1616], ["Ga", 0.3333, 1.0, 0.1616], ["Ga", 0.1667, 0.1667, 0.1616], ["Ga", 0.3333, 0.5, 0.1616], ["Ga", 0.5, 0.8333, 0.1616], ["Ga", 0.5, 0.3333, 0.1616], ["Ga", 0.6667, 0.6667, 0.1616], ["Ga", 0.8333, 1.0, 0.1616], ["Ga", 0.6667, 0.1667, 0.1616], ["Ga", 0.8333, 0.5, 0.1616], ["Ga", 0.0, 0.8333, 0.1616], ["Ga", 1.0, 0.3333, 0.1616], ["N", 0.0, 0.5, 0.1748], ["N", 0.1667, 0.8333, 0.1748], ["N", 0.0, 0.0, 0.1748], ["N", 0.1667, 0.3333, 0.1748], ["N", 0.3333, 0.6667, 0.1748], ["N", 0.3333, 0.1667, 0.1748], ["N", 0.5, 0.5, 0.1748], ["N", 0.6667, 0.8333, 0.1748], ["N", 0.5, 0.0, 0.1748], ["N", 0.6667, 0.3333, 0.1748], ["N", 0.8333, 0.6667, 0.1748], ["N", 0.8333, 0.1667, 0.1748], ["Ga", 0.0, 0.5, 0.2154], ["Ga", 0.1667, 0.8333, 0.2154], ["Ga", 0.0, 0.0, 0.2154], ["Ga", 0.1667, 0.3333, 0.2154], ["Ga", 0.3333, 0.6667, 0.2154], ["Ga", 0.3333, 0.1667, 0.2154], ["Ga", 0.5, 0.5, 0.2154], ["Ga", 0.6667, 0.8333, 0.2154], ["Ga", 0.5, 0.0, 0.2154], ["Ga", 0.6667, 0.3333, 0.2154], ["Ga", 0.8333, 0.6667, 0.2154], ["Ga", 0.8333, 0.1667, 0.2154], ["N", 0.1667, 0.6667, 0.2287], ["N", 0.3333, 1.0, 0.2287], ["N", 0.1667, 0.1667, 0.2287], ["N", 0.3333, 0.5, 0.2287], ["N", 0.5, 0.8333, 0.2287], ["N", 0.5, 0.3333, 0.2287], ["N", 0.6667, 0.6667, 0.2287], ["N", 0.8333, 1.0, 0.2287], ["N", 0.6667, 0.1667, 0.2287], ["N", 0.8333, 0.5, 0.2287], ["N", 0.0, 0.8333, 0.2287], ["N", 1.0, 0.3333, 0.2287], ["H", 0.3333, 1.0, 0.2498], ["H", 0.1667, 0.1667, 0.2498], ["H", 0.3333, 0.5, 0.2498], ["H", 0.5, 0.8333, 0.2498], ["H", 0.6667, 0.6667, 0.2498], ["H", 0.6667, 0.1667, 0.2498], ["H", 0.8333, 0.5, 0.2498], ["H", 0.0, 0.8333, 0.2498], ["H", 1.0, 0.3333, 0.2498], ["O", 0.6479, 0.714, 0.7939], ["Si", 0.8543, 0.0051, 0.6302], ["O", 0.9199, 0.4452, 0.8163], ["O", 0.4146, 0.6954, 0.7785], ["O", 0.1346, 0.2011, 0.8029], ["O", 0.5339, 0.2305, 0.8676], ["O", 0.6318, 0.9466, 0.854], ["Si", 0.524, 0.3686, 0.8569], ["Si", 0.9818, 0.4708, 0.9286], ["O", 0.0549, 0.9863, 0.8729], ["Si", 0.2778, 0.8427, 0.837], ["O", 0.6794, 0.8115, 0.9617], ["Si", 0.7454, 0.0903, 0.8694], ["O", 0.2791, 0.2732, 0.6683], ["Sr", 0.9806, 0.8231, 0.6556], ["O", 0.0426, 0.128, 0.7125], ["Sr", 0.1464, 0.3541, 0.8741], ["O", 0.3502, 0.8612, 0.8067], ["Si", 0.9632, 0.0951, 0.8024], ["Si", 0.7623, 0.56, 0.7512], ["Si", 0.6496, 0.6738, 0.8848], ["O", 0.6756, 0.7699, 0.6969], ["O", 0.1748, 0.3701, 0.6181], ["Si", 0.9065, 0.9527, 0.8601], ["O", 0.8256, 0.679, 0.6182], ["Si", 0.7668, 0.8168, 0.7715], ["O", 0.2603, 0.5062, 0.6653], ["O", 0.2342, 0.2642, 0.7547], ["O", 0.0361, 0.8719, 0.9207], ["O", 0.2893, 0.0484, 0.8956], ["O", 0.5896, 0.4141, 0.8265], ["O", 0.3232, 0.1538, 0.9593], ["Si", 0.5758, 0.3357, 0.7968], ["O", 0.0185, 0.3148, 0.7445], ["O", 0.6715, 0.2582, 0.801], ["O", 0.2339, 0.397, 0.7121], ["Si", 0.44, 0.9415, 0.7328], ["O", 0.1194, 0.7105, 0.8348], ["Si", 0.6855, 0.5624, 0.6338], ["O", 0.8898, 0.0821, 0.8719], ["O", 0.4915, 0.2284, 0.661], ["O", 0.871, 0.5086, 0.7487], ["O", 0.4991, 0.8526, 0.7151], ["O", 0.4754, 0.6825, 0.8313], ["O", 0.2646, 0.6424, 0.6214], ["O", 0.3021, 0.9982, 0.8442], ["O", 0.6374, 0.4497, 0.7722], ["O", 0.2079, 0.315, 0.9629], ["Si", 0.4983, 0.788, 0.8566], ["Si", 0.1772, 0.1671, 0.9512], ["Si", 0.6542, 0.8756, 0.7169], ["O", 0.7204, 0.6082, 0.6664], ["O", 0.5921, 0.2875, 0.9674], ["O", 0.8445, 0.6986, 0.9599], ["Si", 0.4749, 0.1473, 0.9528], ["O", 0.7083, 0.8692, 0.6206], ["Si", 0.7143, 0.1884, 0.9285], ["O", 0.4768, 0.5095, 0.6886], ["O", 0.5875, 0.5124, 0.8743], ["O", 0.8599, 0.1457, 0.6189], ["O", 0.096, 0.7871, 0.6963], ["O", 0.9749, 0.6157, 0.9233], ["O", 0.9277, 0.9842, 0.8277], ["O", 0.0822, 0.4495, 0.9086], ["O", 0.7001, 0.4236, 0.6292], ["Si", 0.2934, 0.8035, 0.6324], ["O", 0.4045, 0.2416, 0.7917], ["O", 0.0159, 0.4572, 0.6436], ["Si", 0.8128, 0.2778, 0.8175], ["O", 0.9028, 0.4365, 0.6948], ["O", 0.7844, 0.7945, 0.8677], ["O", 0.3634, 0.8066, 0.8601], ["O", 0.5587, 0.0679, 0.7487], ["Si", 0.0877, 0.5592, 0.8199], ["O", 0.2337, 0.0168, 0.6666], ["Si", 0.3631, 0.1239, 0.8665], ["O", 0.5741, 0.1843, 0.6118], ["Si", 0.4797, 0.6311, 0.7999], ["O", 0.8876, 0.9987, 0.664], ["O", 0.3059, 0.8178, 0.7515], ["O", 0.1169, 0.7902, 0.9646], ["Sr", 0.7802, 0.2612, 0.7375], ["O", 0.8806, 0.1855, 0.8044], ["O", 0.3626, 0.9855, 0.7095], ["Si", 0.6385, 0.6089, 0.6948], ["O", 0.5622, 0.5352, 0.9625], ["O", 0.526, 0.7129, 0.883], ["O", 0.3468, 0.2664, 0.8588], ["O", 0.8919, 0.9773, 0.7782], ["O", 0.4364, 0.9084, 0.6181], ["O", 0.7572, 0.1425, 0.9577], ["Si", 0.1249, 0.272, 0.7325], ["O", 0.6847, 0.5561, 0.7216], ["Si", 0.2885, 0.2934, 0.7866], ["Si", 0.9041, 0.3551, 0.6683], ["O", 0.3001, 0.8166, 0.6654], ["O", 0.6806, 0.8428, 0.7478], ["O", 0.1587, 0.8094, 0.6199], ["O", 0.02, 0.4753, 0.9615], ["O", 0.5394, 0.5323, 0.6207], ["O", 0.441, 0.9995, 0.9659], ["O", 0.7714, 0.0365, 0.708], ["O", 0.7439, 0.2518, 0.6573], ["Si", 0.1293, 0.0074, 0.9025], ["O", 0.1502, 0.6178, 0.7878], ["O", 0.6954, 0.6781, 0.9165], ["O", 0.7781, 0.2224, 0.8497], ["O", 0.9848, 0.9895, 0.6181], ["O", 0.3815, 0.4602, 0.7963], ["O", 0.1596, 0.4884, 0.836], ["Si", 0.3273, 0.1732, 0.6532], ["O", 0.7154, 0.0999, 0.9014], ["O", 0.5506, 0.1561, 0.9239], ["O", 0.8182, 0.3517, 0.9235], ["O", 0.0448, 0.0349, 0.9648], ["O", 0.3051, 0.1681, 0.6206], ["O", 0.9622, 0.2508, 0.677], ["Si", 0.1735, 0.4844, 0.6374], ["Si", 0.3051, 0.7505, 0.7814], ["Si", 0.9193, 0.1028, 0.6907], ["O", 0.8334, 0.7228, 0.7615], ["Si", 0.3128, 0.4172, 0.6832], ["O", 0.1522, 0.1504, 0.9177], ["Si", 0.6231, 0.2633, 0.6414], ["Si", 0.9986, 0.7445, 0.9419], ["Sr", 0.0851, 0.5885, 0.7257], ["Si", 0.6845, 0.6788, 0.9496], ["Si", 0.2475, 0.9006, 0.6864]]}, "definitions": "The barrier for holes is the channel's valence edge less the insulator's, and that for electrons is the insulator's conduction edge less the channel's. By our own rule, the glass's valence edge passes over one filled level for every 20 anions, which in oxides usually puts it 0.2 to 0.7 eV under the highest, and with nitrogen can put it further. Its conduction edge passes over up to as many empty levels that are spread over fewer than ten atoms.", "run_times": ["r²SCAN and HSE06 on the channel's crystal (4 atoms): 11 s on 16 vCPUs (Intel Xeon).", "melt, quench and vibrations of the glass with PET-MAD, 6 runs (116 atoms): 1,965 to 3,151 s each on 4 vCPUs (AMD EPYC).", "r²SCAN relaxation of the glass in the DFT code, 6 runs (116 atoms): 172 to 852 s each on 16 vCPUs (AMD EPYC, Intel Xeon).", "levels of the glass in the DFT code, once with HSE06 and twice with dielectric-dependent PBE0, 6 runs (116 atoms): 213 to 547 s each on 16 vCPUs (AMD EPYC, Intel Xeon).", "melt and quench of the insulator on the channel with PET-MAD, 10 runs (296 atoms): 1,206 to 2,821 s each on 16 vCPUs (AMD EPYC).", "r²SCAN relaxation of the stack in the DFT code, 10 runs (386 atoms): 437 to 824 s each on 16 vCPUs (AMD EPYC, Intel Xeon)."]}